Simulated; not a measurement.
{"title": "Diffusion of Ni through ZrC, by C vacancies", "series": ["Guests in ZrC, on the C site", "Ni in conducting carbides, on a non-metal's site"], "method": "Plane-wave PAW DFT in our DFT code, in a neutral periodic cell of the ideal crystal, of fixed size, at 0 K, with no zero-point energy or spin–orbit coupling. The learned potential PET-OMat-S 1.0 proposed starting structures, and gives none of the values. r²SCAN relaxed them with quicker settings: a 2×2×2 k-mesh, a smearing of 0.2 eV, coarser grids, larger cores for a host's late metals, and plane waves that fade out around 390 eV. r²SCAN's energies are single points at those structures, on a 5×5×5 mesh (interpolated from a coarser one) with that cutoff at 510 eV and a search for lower electronic and magnetic states, and are extrapolated from a smearing of 0.1 eV to none. PBEsol, RPBE and optB86b-vdW gave single points on the coarse mesh, with spin only where r²SCAN has moments and with those structures stretched to each one's own lattice, and take r²SCAN's correction for the mesh. HSE06 did likewise at r²SCAN's lattice, for r²SCAN's lowest form and highest saddle alone, though a hybrid on so coarse a mesh is unreliable in a conductor.", "search": "The potential found 8 forms and tried 45 paths between them. r²SCAN then made 9 relaxations, screened the saddles that could matter by single points, and made 2 climbing-image elastic bands, from bent starts. No saddle's vibrations were calculated. The search allows one vacancy, within 6.0 Å of the guest, and at most one host atom on a wrong site, so it leaves out clusters of vacancies. This is diffusion through the perfect lattice, while in a real film grain boundaries are often much faster.", "definitions": "The migration barrier is the highest saddle of the lowest path found on which the guest can travel without end, over the defect's lowest form. The pair has to travel as a whole, so the vacancy must also get round the guest, or leave it and come back. A binding energy is positive where the two attract. The activation energies are the highest saddle over the lone guest on its site, with and without the cost of making the vacancy, and hold at low temperature while few guests are paired. But where a vacancy costs less than the binding energy, most guests on these sites are paired in equilibrium, so the one with equilibrium vacancies counts from the pair, and equals the migration barrier. Clusters aren't allowed for. A guest that prefers another sort of site has to pay that difference too. A removed host atom goes to a reservoir at either of two limits. Each is where the host meets that pure element (hexagonal close-packed Zr; diamond) or, if that comes first, where the other element's vacancies cost nothing. Each method has its own limits, which are named as in r²SCAN. These are outer bounds, which ignore antisites, the host's other compounds and any that the guest would form. A relaxation volume is by how much the defect would swell a free crystal, and directions are on the conventional cell's three axes.", "known_errors": "Against measurements, the main method's activation energies with equilibrium vacancies, taken at a pure element's chemical potential or midway between the two and not at these records' narrower limits, were 51% off on average (2.25 eV, and at worst 101% too high, for Mo in MoSi₂) for 10 cases in TiC, ZrC, NbC, NiAl, MoSi₂, TiSi₂, CoSi₂ and TiN, and 9 were too high. That misses our mark for the values. The other functionals erred alike. The cell's size and the search's limits explain a part. The rest, which wasn't tested, is probably that real samples are off stoichiometry, and diffuse by clusters of defects or along boundaries. So diffusion in a real film may be many decades faster. The barrier wasn't checked apart from the other terms. In tests, a final mesh 1.6 times as dense moved 9 barriers by 0.01 eV on average (0.4% of their size, and 0.03 eV at most), and 21 vacancies' formation energies by 0.03 eV on average (1.4% of their size, and 0.13 eV at most). Cells of twice the size moved 14 barriers by 0.09 eV on average (3.0% of their size, and 0.39 eV at most), and 12 vacancies' formation energies by 0.07 eV on average (2.3% of their size, and 0.29 eV at most). VASP in our DFT code's place moved 7 barriers by 0.01 eV on average (0.3% of their size, and 0.02 eV at most), and 4 vacancies' formation energies by 0.01 eV on average (0.3% of their size, and 0.02 eV at most). The search can miss a lower path or form. Of 53 routes that a test searched again, twice as hard and with other potentials, 4 ended with a saddle or a resting form over 0.1 eV lower, and 2 with one that much higher, by up to 23% of the barrier. Binding energies are less sure in proportion. The denser mesh moved 7 of them by 0.03 eV on average (9% of their size, and 0.06 eV at most), and the larger cells moved 10 by 0.04 eV (10%, and 0.14 eV at most).", "host": {"name": "ZrC", "structure": "rock salt", "space_group": "Fm-3m (225)", "r²SCAN lattice constants, Å": [4.712, 4.712, 4.712], "r²SCAN bulk modulus, GPa": 230, "supercell": "128 sites, at least 13.33 Å from their images", "formation energy, eV per atom": {"r²SCAN": -1.06, "PBEsol": -0.93, "RPBE": -0.92, "optB86b-vdW": -0.99}, "r²SCAN mean Bader charges, e": {"Zr": 2.0, "C": -2.0}, "r²SCAN chemical potentials, in eV from the pure elements'": {"Zr-rich (where C vacancies cost nothing)": {"Zr": -0.98, "C": -1.14}, "C-rich": {"Zr": -2.13, "C": 0.0}}}, "values": {"migration barrier, eV": {"r²SCAN": 2.69, "PBEsol": 2.59, "RPBE": 2.45, "optB86b-vdW": 2.74, "HSE06": 2.63}, "vacancy's formation energy, eV": {"against pure C": {"r²SCAN": 1.14, "PBEsol": 0.97, "RPBE": 0.88, "optB86b-vdW": 1.19}, "Zr-rich (where C vacancies cost nothing)": {"r²SCAN": 0.0, "PBEsol": 0.0, "RPBE": 0.0, "optB86b-vdW": 0.0}, "C-rich": {"r²SCAN": 1.14, "PBEsol": 0.97, "RPBE": 0.88, "optB86b-vdW": 1.19}}, "activation energy with equilibrium vacancies, eV": {"Zr-rich (where C vacancies cost nothing)": {"r²SCAN": 2.69, "PBEsol": 2.59, "RPBE": 2.45, "optB86b-vdW": 2.74}, "C-rich": {"r²SCAN": 3.68, "PBEsol": 3.39, "RPBE": 3.17, "optB86b-vdW": 3.76}}, "binding energy of the lowest pair, eV": {"r²SCAN": 0.15, "PBEsol": 0.17, "RPBE": 0.16, "optB86b-vdW": 0.16}, "activation energy at a fixed concentration of vacancies, eV": {"r²SCAN": 2.54, "PBEsol": 2.42, "RPBE": 2.29, "optB86b-vdW": 2.57}, "r²SCAN binding energy of a pair 5.77 Å apart, eV": 0.1, "the path's highest hop that moves the guest": {"in which": "the guest moves 3.11 Å", "its top over the lowest pair, eV": {"r²SCAN": 0.87, "PBEsol": 1.06, "RPBE": 0.96, "optB86b-vdW": 1.17}}, "directions": "That barrier is for travel in all three dimensions.", "agreement": "r²SCAN, PBEsol, RPBE and optB86b-vdW put the migration barrier from 2.45 to 2.74 eV, a spread of 11% of r²SCAN's value."}, "rates": {"about": "Each is log₁₀ of a rate in s⁻¹, as ν exp(−E/kT) with that functional's energy. ν is 15 THz, the frequency in a sine-shaped well of the limiting hop's r²SCAN height, length and mass. That leaves out the entropy and the number of equivalent hops, which can add two or more decades, and an error of 0.1 eV is 0.75 decades at 400 °C.", "one pair's passages over the highest saddle": {"100 °C": {"r²SCAN": -23.2, "PBEsol": -21.8, "RPBE": -20.0, "optB86b-vdW": -23.8}, "400 °C": {"r²SCAN": -7.0, "PBEsol": -6.2, "RPBE": -5.2, "optB86b-vdW": -7.3}, "800 °C": {"r²SCAN": 0.5, "PBEsol": 1.0, "RPBE": 1.7, "optB86b-vdW": 0.3}}}, "the lowest form, in r²SCAN": {"form": "The guest is on a site of C, 0.11 Å from its centre. Empty site: C (3.2 Å from the guest).", "guest's nearest atoms' distances, Å": {"Zr": [2.44, 2.44, 2.5, 2.5, 2.56, 2.56]}, "guest's moment, μB": 0.0, "relaxation volume, Å³": 9.6, "atoms around the guest (x y z from it, Å)": "Zr -0.01 2.44 -0.19; Zr -0.01 -0.19 2.44; Zr 2.49 -0.08 -0.08; Zr -2.50 -0.08 -0.08; Zr 0.00 -0.08 -2.56; Zr 0.00 -2.56 -0.08; C 2.34 -0.07 2.28; C 2.34 2.28 -0.07; C -2.35 -0.07 2.29; C -2.35 2.29 -0.07; C 0.00 -2.42 2.30; C 0.00 2.30 -2.42; C -2.36 -2.44 -0.08; C -2.36 -0.08 -2.44; C 2.36 -2.44 -0.08; C 2.36 -0.08 -2.44; C 0.00 -2.44 -2.44"}, "the highest saddle, in r²SCAN": {"on a hop in which": "an atom of C moves 2.13 Å", "that atom's nearest atoms' distances, Å": {"Ni": [1.95], "Zr": [2.17, 2.17, 2.18], "C": [2.28]}, "guest's nearest atoms' distances, Å": {"C": [1.95], "Zr": [2.41, 2.46, 2.46]}, "guest's Bader charge, e": -0.97, "guest's Bader volume, Å³": 15.6, "guest's moment, μB": 0.0, "relaxation volume, Å³": 15.9, "atoms around the guest (x y z from it, Å)": "C 1.27 0.78 1.25; Zr -0.34 -0.13 2.38; Zr 2.42 -0.09 -0.39; Zr -0.17 2.44 -0.28; Zr -0.17 -2.52 -0.20; Zr -2.62 -0.04 -0.18; Zr -0.17 -0.05 -2.64; C 2.18 2.31 -0.18; C -0.17 -2.38 2.19; C 2.20 -2.39 -0.18; C -2.55 -0.03 2.19; C -2.50 2.31 -0.16; C 2.22 -0.05 -2.59; C -0.17 2.33 -2.52; C -2.52 -2.41 -0.18"}, "path": {"about": "Energies here are r²SCAN's with the quicker settings, over form A, which is the lowest with the final ones. These hops can be repeated without end, and each round advances the guest by 1.67 Å along [1 0 1] on average.", "forms": {"A": {"energy, eV": 0.0, "form": "The guest is on a site of C, 0.11 Å from its centre. Empty site: C (3.2 Å from the guest)."}, "B": {"energy, eV": 1.72, "form": "The guest is on a site of C, 0.19 Å from its centre. Empty or shared sites: C (3.2 Å from the guest), C (3.2 Å from the guest). An atom of C (1.9 Å from the guest) lies off the sites, 1.49 Å from an atom of C."}}, "hops": [{"from": "A", "to": "B", "in which": "an atom of C moves 2.13 Å", "top, eV": 2.62}, {"from": "B", "to": "A", "in which": "an atom of C moves 2.13 Å", "top, eV": 2.62}, {"from": "A", "to": "A", "in which": "the guest moves 3.11 Å", "top, eV": 0.82}]}, "run_times": ["r²SCAN relaxation of the perfect supercell, in our DFT code (128 atoms): 56 s on 16 vCPUs (AMD EPYC).", "r²SCAN single points at the full cutoff, on the fine mesh with a search for lower electronic states, and on the coarse mesh, in our DFT code, 6 runs (127 to 128 atoms): 635 to 3,047 s each on 16 vCPUs (AMD EPYC, Intel Xeon).", "single points in PBEsol, RPBE, optB86b-vdW, in our DFT code, 4 runs (127 to 128 atoms): 146 to 494 s each on 8 vCPUs (AMD EPYC, Intel Xeon).", "relaxations of a reference crystal or molecule in each functional, in our DFT code, 8 runs (1 to 8 atoms): 5 to 37 s each on 8 vCPUs (AMD EPYC).", "a search for forms and paths with the learned potential PET-OMat-S 1.0, which only proposes structures (127 atoms): 504 s on 8 vCPUs (Intel Xeon).", "a stretch of the search for the lowest path, which is many r²SCAN relaxations and elastic bands, in our DFT code, 2 runs (127 atoms): 208 to 3,228 s each on 16 vCPUs (AMD EPYC, Intel Xeon).", "r²SCAN single points at the full cutoff, on the fine mesh with a search for lower electronic states, and on the coarse mesh, in our DFT code (127 atoms): 26 s on one H100.", "single points in HSE06, in our DFT code (127 atoms): 71 s on one H100.", "a search for single sites' forms with the learned potential PET-OMat-S 1.0, which only proposes structures, 2 runs (127 to 128 atoms): 54 to 507 s each on 4 vCPUs (AMD EPYC, Intel Xeon).", "r²SCAN relaxations of one site, in our DFT code, 2 runs (127 to 128 atoms): 49 to 579 s each on 8 vCPUs (AMD EPYC, Intel Xeon)."]}